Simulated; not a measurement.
{"material": "HfO2 with Ta on 6.25% of the cation sites and N on 3.12% of the anion sites, stress-free", "wanted": "its permittivity, stiffness and piezoelectric constants", "series": ["Fluorite oxides with 2 Ta on cation sites and 2 N on anion sites, in a cell of 32 formula units, stress-free: the host changes", "HfO2 with 2 X on cation sites and 2 N on anion sites, in a cell of 32 formula units, stress-free: the element X changes", "HfO2 with n Ta on cation sites and n N on anion sites, in a cell of 32 formula units, stress-free: the number n changes"], "method": "Plane-wave PAW DFT in our DFT code, at 0 K, in a neutral periodic cell of 32 formula units, Hf30Ta2O62N2, with a smooth cutoff centred at 570 eV (510 in HSE06). Structures were searched with the learned potential PET-MAD, and relaxed on the forces of r²SCAN+rVV10. The cations are in one fixed quasi-random arrangement. Vacancies and guest anions are on the lowest sites that a search of each stress-free phase found. The search for the tetragonal phase leans against forms in which Hf and Zr lose their eighth bond, so such a form can lie lower. The cell's edges are relaxed and its angles held, but for the monoclinic one. Values in r²SCAN, PBEsol, LDA and HSE06 are each relaxed again in that functional, on its own lattice. Gaps are between the last filled and the first empty level on four k-points that include Γ, after a search for lower electronic states. Optical permittivities and Born charges are by perturbation theory, on k-points that our DFT code refines. The ions' harmonic response, the stiffness and the Berry phases are by finite differences on the k-point (¼, ¼, ¼), and in HSE06 on those four points.", "definitions": "Permittivities are relative and at fixed strain, stiffnesses are at fixed field, and piezoelectric constants are the proper ones. All are those of one domain, with no part from moving walls, hopping defects or a change of phase. Axes 1, 2 and 3 are x, y and z, which lie along or near each cell's a, b and c. In the polar phase a is the long axis, and c points along the polarisation as counted from the fluorite structure. The tetragonal phase has a cell like the fluorite's, and its fourfold axis is that of its largest shift, which is usually a. d33f is along c, with the plane across it clamped. A mean is a third of the trace. The effective polar frequency is that at which one vibration with all the Born charges' strength would give the ions' part of the permittivity. The shifts are means along axis 3, for a field or a strain along it, and linearity is tested only there. Coordinations are Hoppe's effective ones.", "known_errors": ["Mean errors of r²SCAN+rVV10 against measurements at room temperature, with marks that were set beforehand: monoclinic and polar fluorites' static permittivity, 17% on 4 values (mark 25%); bulk yttria-stabilised zirconia's static permittivity, 21% on 4 values (mark 20%) and 44% on 1 change with doping, which misses; doped tetragonal and cubic films' static permittivity, 41% on 6 values (mark 25%), which misses; yttria-stabilised zirconia's optical permittivity, 9% on 1 value (mark 10%).", "For HfO2 and its alloys alone, the sizes were off by these amounts: static permittivity −31 to +145% (8 values).", "For ZrO2 and its alloys alone, the sizes were off by these amounts: static permittivity −11 to +27% (6 values); optical permittivity +9% (1 value).", "Laboratories differ by up to about half on these permittivities. Stiffnesses, piezoelectric constants, strained films and uncompensated vacancies weren't checked against measurements.", "Against denser k-meshes, in one or two doped cells, the semilocal permittivities, stiffnesses and e33 moved by 0.2% at most, and the shears' e by under 2%, but the one k-point splits tetragonal HfO2's two equal principal values by up to 6%.", "In 16 polar cells VASP, along our DFT code's patterns of shifts, differed on average by 2.9% in the ions' part of ε33, 3.7% in e33 and 0.6% in C33.", "In 3 doped hafnias, the standard deviation between two or three quasi-random arrangements was 0 to 2% in the monoclinic phase's mean static permittivity, 1 to 5% in the polar one's, 18 to 39% in the tetragonal one's and 7 to 43% in e33.", "In 5 doped zirconias, the standard deviation between two or three quasi-random arrangements was 0 to 1% in the monoclinic phase's mean static permittivity, 1 to 10% in the polar one's, 2 to 7% in the tetragonal one's and 3 to 32% in e33."], "doubts": ["Some of these results are doubtful; see the notes after them."], "phases": {"polar orthorhombic (Pca2₁)": {"mean_static_permittivity": {"r²SCAN+rVV10": 21.9, "r²SCAN": 22.6, "PBEsol": 23.2, "LDA": 21.9, "HSE06": 21.8}, "static_permittivity_11_22_33": {"r²SCAN+rVV10": [19.2, 23.6, 22.8], "r²SCAN": [19.7, 24.5, 23.7], "PBEsol": [20.5, 25.5, 23.7], "LDA": [19.6, 24.1, 22.1], "HSE06": [18.8, 23.4, 23.1]}, "mean_optical_permittivity": {"r²SCAN+rVV10": 4.9, "r²SCAN": 4.87, "PBEsol": 5.33, "LDA": 5.35, "HSE06": 4.56}, "e33_C_per_m2": {"r²SCAN+rVV10": -1.35, "r²SCAN": -1.26, "PBEsol": -1.28, "LDA": -1.39, "HSE06": -1.3}, "e31_C_per_m2": {"r²SCAN+rVV10": -1.82, "r²SCAN": -2.16, "PBEsol": -1.75, "LDA": -1.43, "HSE06": -2.18}, "e32_C_per_m2": {"r²SCAN+rVV10": -1.56, "r²SCAN": -1.6, "PBEsol": -1.5, "LDA": -1.42, "HSE06": -1.55}, "e15_C_per_m2": {"r²SCAN+rVV10": -0.3, "r²SCAN": -0.38, "PBEsol": -0.3, "LDA": -0.22, "HSE06": -0.39}, "e24_C_per_m2": {"r²SCAN+rVV10": 0.69, "r²SCAN": 0.69, "PBEsol": 0.73, "LDA": 0.76, "HSE06": 0.59}, "d33_pm_per_V": {"r²SCAN+rVV10": -1.7, "r²SCAN": -1.2, "PBEsol": -1.6, "LDA": -2.1, "HSE06": -1.3}, "d31_pm_per_V": {"r²SCAN+rVV10": -3.2, "r²SCAN": -4.6, "PBEsol": -3.2, "LDA": -1.9, "HSE06": -4.9}, "d32_pm_per_V": {"r²SCAN+rVV10": -2.0, "r²SCAN": -1.9, "PBEsol": -2.0, "LDA": -1.9, "HSE06": -1.6}, "d15_pm_per_V": {"r²SCAN+rVV10": -3.1, "r²SCAN": -4.1, "PBEsol": -3.2, "LDA": -2.2, "HSE06": -4.3}, "d24_pm_per_V": {"r²SCAN+rVV10": 7.0, "r²SCAN": 7.1, "PBEsol": 8.1, "LDA": 7.9, "HSE06": 6.0}, "d33f_pm_per_V": {"r²SCAN+rVV10": -3.25, "r²SCAN": -3.03, "PBEsol": -3.22, "LDA": -3.36, "HSE06": -3.06}, "C11_C22_C33_GPa": {"r²SCAN+rVV10": [407, 422, 417], "r²SCAN": [379, 419, 418], "PBEsol": [390, 402, 398], "LDA": [432, 423, 414], "HSE06": [373, 425, 423]}, "C23_C13_C12_GPa": {"r²SCAN+rVV10": [137, 118, 154], "r²SCAN": [135, 108, 141], "PBEsol": [134, 118, 150], "LDA": [144, 136, 171], "HSE06": [135, 104, 138]}, "C44_C55_C66_GPa": {"r²SCAN+rVV10": [98, 99, 140], "r²SCAN": [97, 92, 134], "PBEsol": [91, 92, 132], "LDA": [96, 101, 143], "HSE06": [99, 91, 134]}, "Hill_bulk_and_shear_moduli_GPa": {"r²SCAN+rVV10": [229, 121], "r²SCAN": [220, 118], "PBEsol": [221, 114], "LDA": [241, 121], "HSE06": [219, 119]}, "gap_eV": {"r²SCAN+rVV10": 4.01, "r²SCAN": 4.03, "PBEsol": 3.54, "LDA": 3.51, "HSE06": 5.07}, "lattice_constants_A": {"r²SCAN+rVV10": [5.229, 5.008, 5.042], "r²SCAN": [5.246, 5.02, 5.057], "PBEsol": [5.225, 5.008, 5.04], "LDA": [5.179, 4.968, 4.996], "HSE06": [5.243, 5.024, 5.058]}, "what_explains_them_in_r²SCAN+rVV10": {"volume_per_cation_site_A3": 33.01, "density_g_per_cm3": 10.59, "by_element": {"Ta": {"coordination": 6.5, "bond_A": 2.057, "bader_charge_e": 2.96, "mean_born_charge_e": 6.1, "shift_against_O_pm_per_MV_per_cm": 0.84, "shift_against_O_pm_per_percent_of_strain": -1.05}, "Hf": {"coordination": 6.8, "bond_A": 2.132, "bader_charge_e": 2.73, "mean_born_charge_e": 5.22, "shift_against_O_pm_per_MV_per_cm": 0.7, "shift_against_O_pm_per_percent_of_strain": -1.0}, "O": {"coordination": 3.4, "bond_A": 2.127, "bader_charge_e": -1.36, "mean_born_charge_e": -2.62}, "N": {"coordination": 3.6, "bond_A": 2.095, "bader_charge_e": -1.66, "mean_born_charge_e": -3.21, "shift_against_O_pm_per_MV_per_cm": 0.31, "shift_against_O_pm_per_percent_of_strain": -0.53}}, "largest_shear_stress_that_the_held_shape_leaves_GPa": 0.3, "anions'_mean_polar_shift_A": 0.283, "vacancies'_and_guest_anions'_sites": [{"what": "N", "bonded_sites": ["Hf", "Hf", "Hf", "Ta"], "nearest_dopant_A": 2.1}, {"what": "N", "bonded_sites": ["Hf", "Hf", "Hf", "Ta"], "nearest_dopant_A": 2.1}], "effective_polar_frequency_per_cm": 312, "ions'_part_of_the_permittivity_33": {"linear": 18.0, "between fields of ±1 MV/cm": 18.0}, "with_the_ions_clamped": {"e33_C_per_m2": 0.62, "C33_GPa": 462}, "ions'_part_of_e33_C_per_m2": {"linear": -1.98, "between strains of ±0.5%": -1.98}}}, "tetragonal (P4₂/nmc)": {"mean_static_permittivity": {"r²SCAN+rVV10": 36.4, "r²SCAN": 29.9, "PBEsol": 32.8, "LDA": 39.7, "HSE06": 27.5}, "static_permittivity's_principal_values": {"r²SCAN+rVV10": [19.1, 39.4, 50.6], "r²SCAN": [17.9, 27.2, 44.5], "PBEsol": [19.4, 28.7, 50.4], "LDA": [19.4, 41.0, 58.7], "HSE06": [17.7, 24.4, 40.3]}, "mean_optical_permittivity": {"r²SCAN+rVV10": 4.85, "r²SCAN": 4.79, "PBEsol": 5.25, "LDA": 5.33, "HSE06": 4.5}, "Hill_bulk_and_shear_moduli_GPa": {"r²SCAN+rVV10": [95, 43]}, "gap_eV": {"r²SCAN+rVV10": 4.33, "r²SCAN": 4.41, "PBEsol": 3.84, "LDA": 3.76, "HSE06": 5.48}, "lattice_constants_A": {"r²SCAN+rVV10": [5.205, 5.069, 5.048], "r²SCAN": [5.24, 5.091, 5.063], "PBEsol": [5.201, 5.078, 5.047], "LDA": [5.127, 5.027, 5.003], "HSE06": [5.236, 5.095, 5.066]}, "share_of_Hf_and_Zr_with_eight_bonds_of_those_that_vacancies_allow": {"r²SCAN+rVV10": 0.67, "r²SCAN": 0.4, "PBEsol": 0.4, "LDA": 0.67, "HSE06": 0.27}, "what_explains_them_in_r²SCAN+rVV10": {"volume_per_cation_site_A3": 33.3, "density_g_per_cm3": 10.497, "by_element": {"Ta": {"coordination": 5.0, "bond_A": 1.975, "bader_charge_e": 2.93, "mean_born_charge_e": 5.96, "shift_against_O_pm_per_MV_per_cm": 2.88}, "Hf": {"coordination": 6.5, "bond_A": 2.129, "bader_charge_e": 2.73, "mean_born_charge_e": 5.23, "shift_against_O_pm_per_MV_per_cm": 1.66}, "O": {"coordination": 3.2, "bond_A": 2.121, "bader_charge_e": -1.36, "mean_born_charge_e": -2.62}, "N": {"coordination": 3.0, "bond_A": 2.059, "bader_charge_e": -1.67, "mean_born_charge_e": -3.14, "shift_against_O_pm_per_MV_per_cm": 0.59}}, "largest_shear_stress_that_the_held_shape_leaves_GPa": 0.4, "anions'_mean_tetragonal_shift_along_a_b_c_A": [0.31, 0.0, 0.03], "vacancies'_and_guest_anions'_sites": [{"what": "N", "bonded_sites": ["Hf", "Hf", "Hf", "Ta"], "nearest_dopant_A": 2.1}, {"what": "N", "bonded_sites": ["Hf", "Hf", "Hf", "Ta"], "nearest_dopant_A": 2.1}], "effective_polar_frequency_per_cm": 226, "ions'_part_of_the_permittivity_33": {"linear": 42.3, "between fields of ±1 MV/cm": 41.8}}}, "monoclinic (P2₁/c)": {"mean_static_permittivity": {"r²SCAN+rVV10": 18.0, "r²SCAN": 18.4, "PBEsol": 18.9, "LDA": 18.1, "HSE06": 17.7}, "static_permittivity's_principal_values": {"r²SCAN+rVV10": [14.5, 19.2, 20.3], "r²SCAN": [14.9, 19.5, 20.7], "PBEsol": [15.3, 20.0, 21.5], "LDA": [14.6, 19.2, 20.6], "HSE06": [14.6, 18.6, 19.8]}, "mean_optical_permittivity": {"r²SCAN+rVV10": 4.74, "r²SCAN": 4.71, "PBEsol": 5.14, "LDA": 5.17, "HSE06": 4.41}, "Hill_bulk_and_shear_moduli_GPa": {"r²SCAN+rVV10": [204, 105]}, "gap_eV": {"r²SCAN+rVV10": 3.96, "r²SCAN": 3.98, "PBEsol": 3.48, "LDA": 3.44, "HSE06": 5.0}, "lattice_constants_A": {"r²SCAN+rVV10": [5.268, 5.085, 5.169], "r²SCAN": [5.297, 5.106, 5.169], "PBEsol": [5.273, 5.09, 5.164], "LDA": [5.219, 5.043, 5.129], "HSE06": [5.301, 5.117, 5.163]}, "what_explains_them_in_r²SCAN+rVV10": {"angles_deg": [90.0, 90.0, 99.4], "volume_per_cation_site_A3": 34.16, "density_g_per_cm3": 10.234, "by_element": {"Ta": {"coordination": 6.4, "bond_A": 2.056, "bader_charge_e": 2.95, "mean_born_charge_e": 5.95, "shift_against_O_pm_per_MV_per_cm": 0.6}, "Hf": {"coordination": 6.7, "bond_A": 2.127, "bader_charge_e": 2.72, "mean_born_charge_e": 5.17, "shift_against_O_pm_per_MV_per_cm": 0.51}, "O": {"coordination": 3.4, "bond_A": 2.123, "bader_charge_e": -1.36, "mean_born_charge_e": -2.59}, "N": {"coordination": 3.6, "bond_A": 2.114, "bader_charge_e": -1.68, "mean_born_charge_e": -3.17, "shift_against_O_pm_per_MV_per_cm": 0.04}}, "vacancies'_and_guest_anions'_sites": [{"what": "N", "bonded_sites": ["Hf", "Hf", "Hf", "Ta"], "nearest_dopant_A": 2.1}, {"what": "N", "bonded_sites": ["Hf", "Hf", "Hf", "Ta"], "nearest_dopant_A": 2.1}], "effective_polar_frequency_per_cm": 348, "ions'_part_of_the_permittivity_33": {"linear": 14.3, "between fields of ±1 MV/cm": 14.3}}}}, "changes": {"from": "HfO2, stress-free", "the polar phase's mean static permittivity": {"r²SCAN+rVV10": 1.0, "r²SCAN": 1.0, "PBEsol": 0.9, "LDA": 0.8, "HSE06": 1.0, "methods_agree_on_the_sign": "yes"}, "the polar phase's e33, in C/m²": {"r²SCAN+rVV10": 0.05, "r²SCAN": 0.01, "PBEsol": 0.06, "LDA": 0.08, "HSE06": 0.0, "methods_agree_on_the_sign": "too close to tell"}, "the polar phase's d33 with its plane clamped, in pm/V": {"r²SCAN+rVV10": 0.17, "r²SCAN": 0.07, "PBEsol": 0.2, "LDA": 0.28, "HSE06": 0.05, "methods_agree_on_the_sign": "too close to tell"}, "the tetragonal phase's mean static permittivity": {"r²SCAN+rVV10": -43.2, "r²SCAN": -92.2, "PBEsol": -52.6, "LDA": -16.5, "HSE06": -53.8, "methods_agree_on_the_sign": "yes"}, "the monoclinic phase's mean static permittivity": {"r²SCAN+rVV10": 0.7, "r²SCAN": 0.8, "PBEsol": 0.7, "LDA": 0.6, "HSE06": 0.7, "methods_agree_on_the_sign": "yes"}}, "r²SCAN+rVV10_structure_of_the_polar_phase": {"cell_A": [[10.458, 0.0, 0.0], [0.0, 10.017, 0.0], [0.0, 0.0, 10.084]], "fractional_positions": {"Ta": "0.9893 0.9853 0.9972; 0.7608 0.4860 0.7466", "Hf": "0.9838 0.9917 0.5002; 0.0163 0.7609 0.7512; 0.0173 0.7582 0.2528; 0.9830 0.4934 0.9980; 0.9853 0.4930 0.5011; 0.0167 0.2579 0.7492; 0.0157 0.2593 0.2507; 0.7652 0.9928 0.7504; 0.7667 0.9935 0.2487; 0.7339 0.7576 0.9997; 0.7336 0.7596 0.5000; 0.7661 0.4907 0.2506; 0.7333 0.2567 0.0016; 0.7329 0.2622 0.5024; 0.4840 0.9904 0.9977; 0.4837 0.9916 0.5006; 0.5142 0.7573 0.7475; 0.5165 0.7585 0.2504; 0.4824 0.4917 0.0014; 0.4855 0.4898 0.5020; 0.5180 0.2623 0.7494; 0.5164 0.2590 0.2507; 0.2646 0.9900 0.7521; 0.2677 0.9915 0.2514; 0.2309 0.7623 0.9993; 0.2345 0.7589 0.5008; 0.2659 0.4911 0.7501; 0.2665 0.4910 0.2484; 0.2350 0.2570 0.9978; 0.2345 0.2587 0.5000", "O": "0.8643 0.8581 0.8760; 0.8828 0.8569 0.6251; 0.8669 0.8554 0.3732; 0.8896 0.8569 0.1202; 0.9318 0.5894 0.8191; 0.8159 0.5913 0.5765; 0.9326 0.5902 0.3222; 0.8164 0.5902 0.0712; 0.8595 0.3590 0.8702; 0.8848 0.3601 0.6270; 0.8681 0.3549 0.3752; 0.8841 0.3534 0.1221; 0.9338 0.0919 0.8279; 0.8186 0.0935 0.5746; 0.9342 0.0896 0.3195; 0.8175 0.0861 0.0663; 0.6163 0.8887 0.8737; 0.6337 0.8961 0.6252; 0.6176 0.8962 0.3744; 0.6358 0.8932 0.1240; 0.6866 0.6517 0.8139; 0.5638 0.6657 0.5633; 0.6847 0.6606 0.3186; 0.5663 0.6611 0.0668; 0.6192 0.3972 0.8786; 0.6172 0.3953 0.3740; 0.6332 0.3944 0.1259; 0.6818 0.1587 0.8228; 0.5664 0.1604 0.5689; 0.6847 0.1612 0.3181; 0.5664 0.1592 0.0700; 0.3679 0.8520 0.8746; 0.3825 0.8550 0.6257; 0.3680 0.8538 0.3751; 0.3830 0.8553 0.1250; 0.4353 0.5876 0.8178; 0.3169 0.5893 0.5704; 0.4346 0.5880 0.3157; 0.3147 0.5880 0.0669; 0.3672 0.3551 0.8756; 0.3812 0.3528 0.6250; 0.3673 0.3550 0.3750; 0.3831 0.3532 0.1247; 0.4342 0.0881 0.8185; 0.3146 0.0876 0.5655; 0.4344 0.0890 0.3189; 0.3156 0.0881 0.0680; 0.1331 0.8956 0.6238; 0.1179 0.8954 0.3761; 0.1305 0.8971 0.1288; 0.1828 0.6591 0.8195; 0.0665 0.6621 0.5681; 0.1845 0.6606 0.3193; 0.0669 0.6577 0.0734; 0.1141 0.3936 0.8748; 0.1332 0.3961 0.6245; 0.1166 0.3958 0.3744; 0.1332 0.3887 0.1237; 0.1863 0.1652 0.8135; 0.0651 0.1621 0.5685; 0.1836 0.1616 0.3163; 0.0637 0.1503 0.0638", "N": "0.6369 0.4007 0.6297; 0.1121 0.8999 0.8794"}}, "notes_on_the_results": {"doubts": ["In every method the tetragonal cell has distorted with the cell's own period, and only 27 to 67% of the Hf and Zr that could have eight bonds keep them. That can halve its permittivity."]}, "run_times": ["one phase's search with PET-MAD, and its r²SCAN+rVV10 relaxations in our DFT code, 6 runs (96 atoms): 1,018 to 3,732 s each on 8 vCPUs (AMD EPYC, Intel Xeon).", "r²SCAN+rVV10 relaxations and responses to fields and strains, for 3 phases, in our DFT code (96 atoms): 6,215 s on 16 vCPUs (AMD EPYC).", "the phases relaxed again in r²SCAN, in our DFT code, with steps from PET-MAD (96 atoms): 251 s on 8 vCPUs (AMD EPYC).", "r²SCAN relaxations and responses to fields and strains, for 3 phases, in our DFT code (96 atoms): 2,520 s on 16 vCPUs (AMD EPYC).", "the phases relaxed again in PBEsol, in our DFT code, with steps from PET-MAD (96 atoms): 189 s on 8 vCPUs (AMD EPYC).", "PBEsol relaxations and responses to fields and strains, for 3 phases, in our DFT code (96 atoms): 2,494 s on 16 vCPUs (Intel Xeon).", "the phases relaxed again in LDA, in our DFT code, with steps from PET-MAD (96 atoms): 159 s on 8 vCPUs (AMD EPYC).", "LDA relaxations and responses to fields and strains, for 3 phases, in our DFT code (96 atoms): 1,862 s on 16 vCPUs (AMD EPYC).", "HSE06 relaxations and responses to fields and strains, for 3 phases, in our DFT code (96 atoms): 482 s on one H200."]}